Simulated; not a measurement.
{"material": "amorphous SiO₂/largely crystalline HfO₂ with an oxide layer of 75% Na and 25% Ta", "family": "dipole layers between amorphous silica and largely crystalline hafnia", "design": {"dopant": "Na", "codopant": "Ta", "share": 25}, "added_cations_1e14_per_cm2": {"Na": 5.44, "Ta": 1.81}, "method": "Learned potentials made this structure. NEP89 quenched the two films, and PET-MAD relaxed them, and then, with every mass set to 25 u, melted the middle of the stack at 5000 K, held it at 3200 K for 4.5 ps, cooled it to 1400 K in 9 ps and then to 100 K, and relaxed it. r²SCAN at 500 eV (PAW, Γ point, dipole correction) then relaxed it for up to 12 steps, towards 0.12 eV/Å. Atoms tagged 0 stayed where the potentials put them, and those tagged 2 moved as one body. The undoped stacks' and crystalline oxides' values were calculated beforehand in the DFT code, with the same PAW files. A threshold shift is the vacuum step of a blank, which is the same stack with a layer of HfO₂, less this stack's.", "check_against_measurements": "This method missed its check: for six elements, differences between mean shifts were 0.32 V off, where 0.25 was allowed and predicting no change gives 0.44. That supports a large change's direction, and not its size. The other quantities are unchecked. No measured shift was compared for Na.", "limits": "There is no silicon channel, gate metal or fixed charge, and the layer was put at the interface by hand. The potentials have no explicit long-range electrostatics. PET-MAD's energies favour large dipoles more than r²SCAN's do, so it probably exaggerates differences between layers. The slab's free faces can set its gap. The melt's height is fixed by an assumed volume for each oxide, which the added thickness mostly repeats.", "note": "This is one small glass. Its step scatters from glass to glass by 0.6 to 1.2 V, depending on the layer, so only the mean of many is a prediction. A state's shares are as the DFT code divides it among the atoms, and another division would give other shares.", "zero_of_the_shifts": "The blank only adds HfO₂ to HfO₂, which should shift nothing, yet its vacuum step lies 0.26 ± 0.05 V from that of the stack with no layer, for an unknown cause. So the zero of these shifts is unsure by about that much, and those from the blank were mostly more negative than the measured ones.", "threshold_shift_of_all_cells_V": {"mean": -1.334, "standard_error": 0.088, "cells": 127, "mean_from_the_stack_with_no_layer": -1.066}, "r2SCAN": {"vacuum_step_hafnia_less_silica_eV": 0.018, "slab_gap_eV": 4.026, "highest_filled_state_shares": {"O": 0.95, "Si": 0.0, "Hf": 0.04, "Na": 0.01, "Ta": 0.0}, "lowest_empty_state_shares": {"O": 0.46, "Si": 0.05, "Hf": 0.11, "Na": 0.03, "Ta": 0.35}, "threshold_shift_V": -1.64, "largest_force_left_eV_per_angstrom": 0.572, "dopants": {"Na": {"effective_coordination_number": 5.0, "oxygen_bond_angstrom": 2.416, "share_of_its_oxygens_on_Si": 0.48, "share_of_its_oxygens_on_Hf": 0.56}, "Ta": {"effective_coordination_number": 5.24, "oxygen_bond_angstrom": 1.941, "share_of_its_oxygens_on_Si": 0.18, "share_of_its_oxygens_on_Hf": 0.82}}, "Si_O_Si_bridges": 46, "oxygens_on_one_Si": 5, "O_O_bonds": 0}, "structure_from_the_learned_potentials": {"cell_angstrom": [10.5, 10.5, 28.0], "elements": "O Si O Si O O O Si Si Si Si O O O O O O O Si O O O O O O O O Si Si O O O Si Si Si Si O O O O O Si O Si Si O O Si O O O Si Si Si O O Si O O O O O O O O O O Si Si O O Si O O O O Hf O Hf O Hf O O O O O O O Hf O O O O Hf O Hf Hf Hf Hf Hf O O O O O O O O Hf Hf O O O O O O O O Hf Hf O O Hf O Hf O O Hf O Hf O Hf O O Hf O Hf O Hf Hf O Hf O O O Na Ta O Ta Na O O Na O Na Na Na O O O", "tags": "1110001101110111100011001101110100101100111100011110000000010000010000011221121111111212211212212211222212111121112221121222222221121121221211221111111111111111", "positions_angstrom": [[8.104, 5.256, 11.8], [1.462, 2.977, 13.504], [6.181, 2.639, 9.167], [8.991, 2.382, 6.144], [5.299, 9.043, 7.043], [9.316, 6.219, 5.058], [0.906, 1.877, 12.378], [7.837, 0.789, 11.463], [4.609, 7.704, 7.626], [1.952, 4.948, 11.246], [5.449, 2.357, 10.579], [1.905, 0.51, 10.413], [9.418, 9.768, 7.406], [0.405, 9.754, 12.073], [7.075, 5.292, 9.461], [2.899, 6.294, 11.117], [4.334, 5.175, 9.298], [3.86, 3.095, 7.932], [1.38, 1.75, 6.503], [6.755, 5.609, 5.051], [2.351, 4.012, 12.499], [4.489, 7.709, 9.27], [10.026, 8.776, 5.057], [5.055, 3.831, 5.792], [5.905, 3.706, 11.446], [8.399, 1.456, 9.987], [8.08, 2.36, 7.498], [4.316, 6.456, 10.295], [9.509, 5.948, 11.3], [9.574, 7.486, 11.805], [10.437, 7.407, 7.256], [2.753, 0.518, 16.755], [5.292, 5.45, 5.724], [2.692, 6.386, 6.075], [2.887, 1.14, 9.283], [8.342, 5.941, 8.684], [5.571, 6.288, 11.314], [9.603, 5.716, 9.673], [0.071, 2.704, 6.417], [8.96, 0.892, 5.44], [2.007, 4.24, 9.716], [1.602, 0.414, 12.062], [0.427, 5.299, 11.714], [9.762, 8.994, 11.202], [9.948, 10.167, 5.908], [8.339, 5.241, 7.243], [8.464, 3.611, 5.225], [7.372, 1.65, 8.725], [8.318, 9.725, 11.255], [2.756, 0.178, 13.106], [2.513, 2.449, 14.581], [4.161, 2.634, 6.41], [5.199, 0.071, 7.558], [8.218, 5.172, 5.624], [0.951, 0.298, 5.905], [2.693, 2.35, 5.738], [10.4, 7.28, 5.625], [2.547, 5.174, 7.168], [3.906, 0.121, 8.537], [10.275, 8.799, 9.662], [8.208, 7.57, 8.525], [5.4, 6.366, 7.091], [3.919, 6.022, 5.041], [6.625, 0.3, 8.266], [1.715, 1.569, 8.067], [3.866, 2.086, 10.287], [4.995, 1.237, 6.432], [9.597, 8.398, 8.256], [3.162, 4.442, 8.496], [3.12, 7.67, 6.969], [1.366, 6.71, 5.224], [6.671, 5.112, 11.018], [8.355, 1.401, 12.792], [1.788, 9.699, 22.955], [1.789, 6.202, 22.959], [8.126, 5.098, 16.919], [4.003, 4.32, 18.764], [1.786, 2.699, 22.955], [3.712, 0.779, 15.013], [0.128, 6.163, 19.177], [1.323, 9.717, 17.693], [9.159, 5.844, 14.429], [2.3, 6.598, 15.337], [2.83, 6.26, 19.026], [2.705, 8.092, 17.252], [4.193, 4.452, 20.945], [0.038, 0.738, 17.197], [9.443, 4.457, 20.944], [2.939, 7.95, 22.531], [2.807, 9.777, 19.132], [5.25, 8.223, 17.34], [9.446, 7.949, 20.946], [4.343, 9.387, 14.824], [2.935, 0.95, 22.528], [6.714, 0.952, 21.142], [1.59, 6.193, 17.382], [0.353, 9.7, 21.426], [5.604, 6.201, 21.43], [3.937, 7.986, 18.927], [9.252, 7.873, 18.804], [9.44, 0.956, 20.943], [1.468, 4.452, 21.141], [9.479, 9.704, 22.894], [9.477, 2.704, 22.895], [7.714, 8.066, 17.313], [9.481, 6.201, 22.901], [5.237, 2.081, 15.231], [8.074, 6.205, 19.087], [9.29, 1.095, 18.72], [9.261, 4.524, 18.749], [6.718, 4.453, 21.139], [10.424, 2.746, 19.3], [8.091, 2.777, 18.338], [8.065, 9.759, 19.16], [4.189, 0.951, 20.945], [7.04, 6.201, 22.958], [4.23, 9.702, 22.903], [7.942, 3.007, 15.426], [3.958, 1.021, 18.852], [8.185, 0.952, 22.527], [0.09, 9.701, 19.314], [4.23, 6.199, 22.899], [8.189, 7.95, 22.529], [1.473, 7.951, 21.139], [2.936, 4.449, 22.529], [7.037, 2.703, 22.956], [6.72, 7.95, 21.141], [5.6, 2.702, 21.429], [7.039, 9.7, 22.956], [6.515, 6.234, 17.43], [0.163, 8.009, 17.297], [5.601, 9.7, 21.43], [5.346, 2.605, 19.308], [5.426, 9.646, 19.36], [0.35, 2.702, 21.426], [5.352, 6.251, 19.157], [8.187, 4.452, 22.529], [1.464, 0.951, 21.139], [6.531, 2.453, 16.941], [0.352, 6.202, 21.43], [5.394, 0.719, 17.41], [3.995, 7.673, 15.662], [4.195, 7.957, 20.948], [4.227, 2.701, 22.898], [2.864, 2.624, 18.823], [0.082, 2.288, 10.025], [9.286, 4.419, 15.474], [5.409, 6.298, 15.679], [6.713, 9.685, 17.834], [1.474, 2.67, 17.05], [7.787, 0.57, 17.004], [0.06, 4.644, 16.985], [9.121, 1.016, 15.024], [2.811, 4.628, 17.156], [4.051, 4.301, 15.344], [0.498, 7.098, 14.08], [6.697, 2.666, 13.596], [5.581, 4.232, 17.358], [0.173, 3.51, 14.322], [6.18, 1.08, 11.294]]}, "structure_after_r2SCAN": {"cell_angstrom": [10.5, 10.5, 28.0], "elements": "O Si O Si O O O Si Si Si Si O O O O O O O Si O O O O O O O O Si Si O O O Si Si Si Si O O O O O Si O Si Si O O Si O O O Si Si Si O O Si O O O O O O O O O O Si Si O O Si O O O O Hf O Hf O Hf O O O O O O O Hf O O O O Hf O Hf Hf Hf Hf Hf O O O O O O O O Hf Hf O O O O O O O O Hf Hf O O Hf O Hf O O Hf O Hf O Hf O O Hf O Hf O Hf Hf O Hf O O O Na Ta O Ta Na O O Na O Na Na Na O O O", "tags": "1110001101110111100011001101110100101100111100011110000000010000010000011221121111111212211212212211222212111121112221121222222221121121221211221111111111111111", "positions_angstrom": [[7.874, 5.164, 11.764], [1.856, 2.941, 13.178], [6.143, 2.622, 9.138], [8.991, 2.382, 6.144], [5.299, 9.043, 7.043], [9.316, 6.219, 5.058], [1.211, 1.84, 12.128], [7.887, 0.827, 11.356], [4.609, 7.704, 7.626], [1.934, 5.003, 11.089], [5.387, 2.354, 10.543], [1.978, 0.226, 10.327], [9.418, 9.768, 7.406], [0.364, 9.736, 12.077], [6.938, 5.385, 9.356], [2.745, 6.432, 10.944], [4.295, 5.238, 9.276], [3.86, 3.095, 7.932], [1.38, 1.75, 6.503], [6.755, 5.609, 5.051], [2.59, 4.1, 12.25], [4.479, 7.78, 9.249], [10.026, 8.776, 5.057], [5.055, 3.831, 5.792], [5.714, 3.768, 11.322], [8.409, 1.428, 9.881], [8.08, 2.36, 7.498], [4.223, 6.538, 10.252], [9.429, 5.843, 11.632], [9.558, 7.487, 11.758], [10.437, 7.407, 7.256], [3.067, 0.634, 16.184], [5.292, 5.45, 5.724], [2.692, 6.386, 6.075], [2.837, 1.076, 9.267], [8.342, 5.941, 8.684], [5.442, 6.345, 11.299], [9.433, 5.68, 9.828], [0.071, 2.704, 6.417], [8.96, 0.892, 5.44], [1.988, 4.228, 9.616], [1.681, 0.262, 11.952], [0.396, 5.051, 11.509], [9.728, 8.972, 11.173], [9.948, 10.167, 5.908], [8.339, 5.241, 7.243], [8.464, 3.611, 5.225], [7.348, 1.657, 8.692], [8.296, 9.74, 11.271], [2.779, -0.056, 13.035], [3.026, 2.443, 14.11], [4.161, 2.634, 6.41], [5.199, 0.071, 7.558], [8.218, 5.172, 5.624], [0.951, 0.298, 5.905], [2.693, 2.35, 5.738], [10.4, 7.28, 5.625], [2.547, 5.174, 7.168], [3.906, 0.121, 8.537], [10.272, 8.828, 9.645], [8.208, 7.57, 8.525], [5.4, 6.366, 7.091], [3.919, 6.022, 5.041], [6.625, 0.3, 8.266], [1.715, 1.569, 8.067], [3.81, 2.026, 10.278], [4.995, 1.237, 6.432], [9.597, 8.398, 8.256], [3.162, 4.442, 8.496], [3.12, 7.67, 6.969], [1.366, 6.71, 5.224], [6.514, 5.164, 10.894], [8.627, 1.626, 12.471], [2.185, 9.798, 22.166], [2.186, 6.3, 22.17], [8.532, 5.5, 16.01], [4.358, 4.472, 17.968], [2.183, 2.798, 22.166], [4.253, 0.84, 14.585], [0.498, 6.337, 18.404], [1.667, 9.796, 16.949], [9.645, 5.709, 13.392], [2.607, 6.774, 14.579], [3.195, 6.34, 18.232], [3.068, 8.218, 16.487], [4.59, 4.55, 20.156], [0.346, 0.807, 16.445], [9.839, 4.556, 20.155], [3.336, 8.049, 21.741], [3.13, 9.833, 18.429], [5.615, 8.267, 16.59], [9.843, 8.048, 20.157], [4.951, 9.517, 14.167], [3.332, 1.048, 21.738], [7.111, 1.051, 20.353], [1.963, 6.29, 16.582], [0.75, 9.798, 20.636], [6.0, 6.3, 20.64], [4.282, 8.075, 18.163], [9.609, 7.983, 18.017], [9.836, 1.055, 20.154], [1.865, 4.55, 20.352], [9.876, 9.802, 22.104], [9.874, 2.803, 22.106], [8.084, 8.223, 16.502], [9.878, 6.3, 22.112], [5.661, 2.336, 14.644], [8.416, 6.324, 18.311], [9.64, 1.236, 17.977], [9.631, 4.67, 18.048], [7.115, 4.551, 20.35], [10.826, 2.836, 18.515], [8.492, 3.005, 17.615], [8.409, 9.831, 18.408], [4.586, 1.05, 20.156], [7.437, 6.3, 22.169], [4.627, 9.801, 22.114], [8.362, 3.16, 14.901], [4.26, 1.075, 18.087], [8.582, 1.05, 21.738], [0.427, 9.765, 18.529], [4.627, 6.298, 22.109], [8.586, 8.049, 21.74], [1.87, 8.049, 20.35], [3.332, 4.548, 21.74], [7.434, 2.802, 22.167], [7.117, 8.049, 20.352], [5.996, 2.801, 20.64], [7.436, 9.799, 22.167], [6.823, 6.391, 16.652], [0.488, 8.117, 16.427], [5.998, 9.799, 20.641], [5.83, 2.569, 18.35], [5.777, 9.769, 18.562], [0.747, 2.8, 20.637], [5.712, 6.388, 18.422], [8.584, 4.55, 21.74], [1.861, 1.049, 20.349], [6.776, 2.547, 16.408], [0.749, 6.301, 20.64], [5.605, 0.679, 16.492], [4.354, 7.799, 14.864], [4.592, 8.056, 20.159], [4.624, 2.8, 22.108], [3.3, 2.773, 18.132], [-0.231, 2.765, 10.532], [9.636, 4.505, 14.819], [5.728, 6.413, 14.872], [7.058, 9.77, 17.079], [1.806, 2.782, 16.403], [8.076, 0.788, 16.404], [0.405, 4.772, 16.314], [9.553, 1.206, 14.476], [3.18, 4.73, 16.346], [4.415, 4.417, 14.506], [0.612, 7.659, 13.84], [7.085, 3.094, 13.117], [5.995, 4.456, 16.654], [0.567, 3.376, 14.04], [6.229, 1.155, 11.302]]}, "run_times": ["melt and quench of 2 cells with the learned potential PET-MAD, 64 runs (160 atoms): 1,994 to 6,026 s each on 4 vCPUs (AMD EPYC, Intel Xeon).", "r²SCAN relaxation, 127 runs (160 atoms): 106 to 1,113 s each on 16 vCPUs (AMD EPYC, Intel Xeon).", "HSE06 single point, 4 runs (160 atoms): 590 to 739 s each on 16 vCPUs (AMD EPYC, Intel Xeon)."]}